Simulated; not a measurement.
{"formula": "C16H16CuN2O5", "space_group": "P-1", "property": "relaxed structure and formation energy", "method": {"name": "r²SCAN+rVV10", "program": "dft", "known_error": "On molecular and organic crystals with hydrogen in our tests, none with a Hubbard U, it put 14 formation energies 0.1 eV per atom below their measured enthalpies, and made volumes 5% too small, on average. Its competing phases and elements may have used any of our builds. Put on one zero, their energies agreed within 0.13 meV per atom in nine of ten, but about one magnetic run in fifty ended in another state."}, "notes": ["The hull is built from a list of measured and predicted phases of these elements, in the same method. Most of those were relaxed by a learned potential and then loosely by DFT, which in a few left the potential's cell as it was.", "In our tests the cohesive energies of 22 transition metals missed by 0.4 eV per atom on average, and a compound carries its elements' errors in proportion.", "The formation energy leaves out zero-point energy, which matters with so much hydrogen.", "An organic compound can lie far above the hull and still keep, since its bonds change only over high barriers.", "The groups are judged by their atoms' distances, and leave out bonds to metals.", "A label such as N1 counts that element's sites, in the structure's order.", "The formation energy is relative to N₂ molecules, H₂ molecules, fcc Cu, graphite and O₂ molecules.", "Our list of phases has no other structure of this formula, so none was compared.", "r²SCAN binds monovalent Cu in oxides too weakly against divalent Cu and the metal, by about 0.1 eV for each Cu atom in our test against measurement. So it makes Cu₂O unstable against CuO and Cu, though the real one is stable.", "Without a U, the gap in r²SCAN+rVV10 of a compound with moments on an open d shell can be several times too narrow.", "r²SCAN+rVV10 can choose the wrong magnetic order, or give one to a crystal that really has none."], "caution": "Some of these results are doubtful; see the notes after them.", "structure": {"cell": {"a": 7.085, "b": 10.464, "c": 10.822, "alpha": 93.69, "beta": 106.28, "gamma": 102.72}, "sites": [["N", "2i", 0.1393, 0.3098, 0.0205], ["N", "2i", 0.2515, 0.4572, 0.2439], ["H", "2i", 0.0154, 0.1231, 0.9165], ["H", "2i", 0.023, 0.1966, 0.7054], ["H", "2i", 0.097, 0.3798, 0.5794], ["H", "2i", 0.119, 0.8929, 0.5114], ["H", "2i", 0.1038, 0.5399, 0.6518], ["H", "2i", 0.2815, 0.4652, 0.4381], ["H", "2i", 0.33, 0.4932, 0.6688], ["H", "2i", 0.2853, 0.5926, 0.903], ["H", "2i", 0.3868, 0.7082, 0.0821], ["H", "2i", 0.3647, 0.0945, 1.0082], ["H", "2i", 0.3932, 0.9211, 0.2475], ["H", "2i", 0.3604, 0.1008, 0.7277], ["H", "2i", 0.4345, 0.7088, 0.4873], ["H", "2i", 0.405, 0.1522, 0.3005], ["H", "2i", 0.4526, 0.7847, 0.7831], ["H", "2i", 0.4547, 0.0821, 0.5933], ["Cu", "2i", 0.1349, 0.2638, 0.1946], ["C", "2i", 0.0071, 0.944, 0.5252], ["C", "2i", 0.0739, 0.2265, 0.9098], ["C", "2i", 0.0811, 0.2688, 0.792], ["C", "2i", 0.1231, 0.1139, 0.3958], ["C", "2i", 0.159, 0.4023, 0.7871], ["C", "2i", 0.171, 0.4552, 0.6639], ["C", "2i", 0.2158, 0.4394, 0.0181], ["C", "2i", 0.2279, 0.4879, 0.9037], ["C", "2i", 0.2359, 0.8905, 0.9065], ["C", "2i", 0.281, 0.5225, 0.1446], ["C", "2i", 0.3073, 0.524, 0.3628], ["C", "2i", 0.366, 0.6575, 0.1635], ["C", "2i", 0.3922, 0.6594, 0.3887], ["C", "2i", 0.4217, 0.729, 0.2871], ["C", "2i", 0.4038, 0.0042, 0.9815], ["C", "2i", 0.5057, 0.875, 0.3058], ["O", "2i", 0.0569, 0.9078, 0.8851], ["O", "2i", 0.1031, 0.2273, 0.363], ["O", "2i", 0.2383, 0.0514, 0.3662], ["O", "2i", 0.273, 0.7852, 0.8708], ["O", "2i", 0.4585, 0.2332, 0.267]], "relaxed_in": "r²SCAN+rVV10", "before_relaxation": {"source": "a measured one from the Crystallography Open Database", "space_group": "P-1", "cell": {"a": 7.337, "b": 10.767, "c": 10.967, "alpha": 93.6, "beta": 104.93, "gamma": 104.64}, "sites": [["N", "2i", 0.1384, 0.3075, 0.0238], ["N", "2i", 0.24, 0.4486, 0.2438], ["H", "2i", 0.0336, 0.1379, 0.9158], ["H", "2i", 0.0594, 0.2103, 0.7269], ["H", "2i", 0.0626, 0.4294, 0.6145], ["H", "2i", 0.0954, 0.9049, 0.5068], ["H", "2i", 0.2442, 0.5434, 0.6915], ["H", "2i", 0.2722, 0.4668, 0.4274], ["H", "2i", 0.275, 0.4128, 0.6414], ["H", "2i", 0.2788, 0.572, 0.9113], ["H", "2i", 0.364, 0.6931, 0.0997], ["H", "2i", 0.3854, 0.0832, 0.9941], ["H", "2i", 0.3874, 0.9001, 0.2619], ["H", "2i", 0.3998, 0.1152, 0.7131], ["H", "2i", 0.4042, 0.6866, 0.4701], ["H", "2i", 0.411, 0.167, 0.291], ["H", "2i", 0.475, 0.788, 0.784], ["H", "2i", 0.4918, 0.1077, 0.5997], ["Cu", "2i", 0.1195, 0.2575, 0.193], ["C", "2i", 0.0062, 0.9462, 0.5244], ["C", "2i", 0.0835, 0.2261, 0.9146], ["C", "2i", 0.0987, 0.2692, 0.8008], ["C", "2i", 0.117, 0.1119, 0.3932], ["C", "2i", 0.1724, 0.3999, 0.7966], ["C", "2i", 0.1901, 0.451, 0.6751], ["C", "2i", 0.2106, 0.4348, 0.0215], ["C", "2i", 0.2288, 0.4834, 0.9102], ["C", "2i", 0.2409, 0.8898, 0.9107], ["C", "2i", 0.269, 0.5161, 0.1476], ["C", "2i", 0.2909, 0.5132, 0.3608], ["C", "2i", 0.3465, 0.6489, 0.1678], ["C", "2i", 0.37, 0.6453, 0.387], ["C", "2i", 0.3986, 0.717, 0.2894], ["C", "2i", 0.4098, 0.0037, 0.9796], ["C", "2i", 0.481, 0.8615, 0.3116], ["O", "2i", 0.073, 0.9092, 0.8871], ["O", "2i", 0.0944, 0.2205, 0.3598], ["O", "2i", 0.2259, 0.0548, 0.3624], ["O", "2i", 0.2717, 0.7842, 0.8818], ["O", "2i", 0.4437, 0.2295, 0.2517]]}}, "values": {"formation_energy_eV_per_atom": -0.293, "energy_above_hull_meV_per_atom": 183, "cohesive_energy_eV_per_atom": 5.01, "band_gap_eV": 1.86, "gap_is_direct": false, "least_direct_gap_eV": 1.88, "density_g_per_cm3": 1.69, "volume_Å3_per_atom": 9.3, "magnetic_order": "antiferromagnetic", "kind_of_order_is_decided_in_this_method": false, "net_moment_μB_per_formula_unit": 0.0, "covalent_groups_of_non_metals_per_formula_unit": {"C12H12N2": 1, "C4H2O4": 1, "H2O": 1}, "dimensions_of_bonding": 1, "is_polar": false, "nearest_neighbours_Å": {"H–O": 0.98, "H–C": 1.08, "C–O": 1.25, "C–C": 1.33, "N–C": 1.33, "Cu–O": 1.95}, "neighbours": {"N1 and N2": "2 C at 1.33 to 1.35 Å (119° apart) and 1 Cu at 1.98 to 1.99 Å", "H1, H2, H3, H4, H5, H6, H7, H8, H9, H10, H11, H12, H13 and H16": "1 C at 1.08 to 1.09 Å", "H14": "1 O at 0.98 Å, facing 1 O at 1.74 Å (O–H···O 155°)", "H15": "1 O at 0.98 Å, facing 1 O at 1.79 Å (O–H···O 169°)", "Cu": "4 O (2 at 1.95 to 1.97, 1 at 2.31 and 1 at 2.70 Å) and 2 N at 1.98 and 1.99 Å [1 more O at 3.07 Å]", "C1, C3, C8, C12, C13 and C15": "1 H at 1.08 to 1.09 Å and 2 C at 1.33 to 1.49 Å (C–C–C 119 to 122°)", "C2 and C11": "1 H at 1.08 Å, 1 N at 1.33 to 1.34 Å and 1 C at 1.39 Å (N–C–C 122 to 123°)", "C4 and C9": "2 O at 1.25 to 1.29 Å (124 to 126° apart) and 1 C at 1.48 to 1.49 Å", "C5 and C14": "3 C at 1.39 to 1.49 Å", "C6 and C16": "3 H at 1.09 Å and 1 C at 1.49 Å", "C7 and C10": "1 N at 1.35 Å and 2 C at 1.39 to 1.47 Å", "O1 and O2": "1 C at 1.28 to 1.29 Å and 1 Cu at 1.95 to 1.97 Å (C–O–Cu 107 to 117°)", "O3": "1 C at 1.25 Å", "O4": "1 C at 1.25 Å and 1 Cu at 2.70 Å (C–O–Cu 74°)", "O5": "2 H at 0.98 Å (109° apart) and 1 Cu at 2.31 Å"}, "shortest_distances_of_other_pairs_Å": {"Cu–C": 2.65}, "lowest_mixture_of_other_formulas": [{"formula": "C", "share_of_atoms": 0.4}, {"formula": "NH3·H2O", "space_group": "Pbca", "share_of_atoms": 0.35, "formation_energy_eV_per_atom": -0.675}, {"formula": "H2O", "space_group": "R-3", "share_of_atoms": 0.225, "formation_energy_eV_per_atom": -1.067, "structure_is_from": "the Materials Project"}, {"formula": "Cu", "share_of_atoms": 0.025}], "energy_above_that_mixture_meV_per_atom": 183}, "measured": ["The calculation began from the structure of COD 2208276 (Dong et al., Acta Crystallographica E, 2006, doi:10.1107/S1600536806006477)."], "notes_on_the_results": {"notes": ["DFT reaches this structure both by itself and after a learned potential has taken the relaxation's first steps. No distortion of lower symmetry was looked for, except any that an order of spins or orbitals brings, so the crystal may be unstable against one.", "The lowest orders that were compared lie within 1 meV per magnetic atom of each other, so in this method the crystal would order only below about 10 K, if at all, unless other pairs of spins couple more strongly.", "Its volume ends 7% smaller than in the measured structure from which it began. The calculation leaves out thermal and zero-point expansion.", "The strongest bonds, judged by their lengths, form chains, and the shortest contact between those is H–O at 1.79 Å. Between atoms other than H it is O–O at 2.76 Å.", "The magnetic order is undecided, since the lowest states are too close to rank with confidence.", "The gap depends on the order: in r²SCAN+rVV10 and on the same k-points, another state, with a net moment of 1.0 μB per formula unit, has a gap that is 0.14 eV narrower.", "The band gap is indirect, from the zone-boundary point k = (0, 0.5, −0.5) to the zone-boundary point k = (0.5, 0, 0). The least direct gap lies at the zone-boundary point k = (0, 0.5, 0). Here k is in the reciprocal axes of the conventional cell."]}, "run_times": {"relaxation_and_ground_state": ["The learned potential PET-MAD, first guess at the structure, which DFT may not use (80 atoms): 68 s on 4 vCPUs (Intel Xeon).", "r²SCAN+rVV10 single point, 24 runs: from 8 s (80 atoms, 12 k-points, light settings) to 26 s (160 atoms, 6 k-points, spin-polarised, light settings) on 16 vCPUs, summing to 7.5 min.", "r²SCAN+rVV10 relaxation, 5 runs (80 atoms, spin-polarised): from 25 s (18 k-points, 2 steps) to 1.8 min (60 k-points, 2 steps) on 16 vCPUs (AMD EPYC), summing to 5.3 min.", "r²SCAN+rVV10 single point with band energies, 2 runs (80 atoms, 60 k-points, spin-polarised): 2.5 min (bands at 52 k-points) and 3.4 min (bands at 87 k-points) on 16 vCPUs (AMD EPYC).", "Together these used 5.1 vCPU-hours."]}}